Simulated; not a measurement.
{"formula": "Mg2NiGe", "space_group": "P6_3/mmc", "property": "electric field gradients and quadrupole couplings", "method": {"name": "r²SCAN", "program": "our DFT code", "known_error": "In our tests on 74 crystals, 83 quadrupole couplings of various elements lay typically 10% from the measured ones, and within 25% four times in five, though small ones can be far off."}, "notes": ["The gradients are for atoms at rest. Vzz is the tensor's principal value of largest size. A coupling is the size of eQVzz/h, for the isotope's tabulated quadrupole moment Q (Stone, IAEA, INDC(NDS)-0833, 2021).", "The gradient at Ni is less sure than the known error says. In our repeats of gradients over 0.3 × 10²¹ V/m² that passed our other checks, our DFT code's and VASP's sizes differed by over a quarter at 17 of 48 sites of Ni and 12 of 44 of Ir, against 4% of all others."], "caution": "Some of these results are doubtful; see the notes after them.", "structure": {"cell": {"a": 4.18, "c": 8.593}, "sites": [["Mg", "4f", "1/3", "2/3", 0.5866], ["Ni", "2c", "1/3", "2/3", 0.25], ["Ge", "2b", 0, 0, 0.25]], "relaxed_in": "r²SCAN", "starting_structure": "a calculated one from the Alexandria database"}, "values": {"sites": {"Mg": {"Vzz_1e21_V_per_m2": 0.08, "asymmetry": 0.0, "Vzz_axis": "along c (along its bonds to Mg and Ni)", "isotope": "25Mg", "quadrupole_coupling_size_MHz": 0.4, "highest_NQR_line_MHz": 0.12}, "Ni": {"Vzz_1e21_V_per_m2": 4.16, "asymmetry": 0.0, "isotope": "61Ni", "quadrupole_coupling_size_MHz": 16.3, "highest_NQR_line_MHz": 8.15}, "Ge": {"Vzz_1e21_V_per_m2": 15.9, "asymmetry": 0.0, "isotope": "73Ge", "quadrupole_coupling_size_MHz": 75.3, "highest_NQR_line_MHz": 12.6}}}, "ground_state": {"method": "r²SCAN", "program": "our DFT code", "energy_above_hull_meV_per_atom": 96, "magnetic_order": "none"}, "notes_on_the_results": {"notes": ["At Ni and Ge, a coarser mesh of k-points may change the gradient by up to a quarter, or by 0.04 × 10²¹ V/m² where it is small."]}, "run_times": {"this_property": ["Our DFT code, r²SCAN single point with electric field gradients (8 atoms, 4,000 k-points): 14 s on 16 vCPUs (AMD EPYC).", "Our DFT code, r²SCAN single point with electric field gradients (8 atoms, 1,800 k-points): 23 s on 4 vCPUs (AMD EPYC).", "Together these used 5.3 vCPU-minutes."]}}